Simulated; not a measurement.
{"reaction": "SOCl2 → SOCl + Cl", "what": "Loss of Cl from thionyl chloride as a radical, in the gas", "about": "Each species is calculated as one uncharged molecule in vacuum, in its lowest form found, whatever its form in a real solid, liquid or vapour. Molecules are chosen to fill series, and some have never been made.", "method": {"program": "The DFT code, in Gaussian basis sets, with all electrons and scalar relativity (X2C).", "structures": "Shapes, conformers and spins were searched with the learned potential OrbMol-v2. The lowest few of each spin were then relaxed in PBE0-D3(BJ), which also gave the harmonic vibrations. That used x2c-TZVPPall on C and H, and the energies' basis on other atoms.", "energies": "Single points on those structures, each with a search for lower electronic states, in x2c-TZVPPall (quadruple zeta from K on) with added diffuse functions, and with no counterpoise correction. Open shells are unrestricted, and so is a singlet where that lowers it. Each species has the spin that is lowest in ωB97M-V, which is the main method. ωB97M(2) is a double hybrid.", "CCSD(T)": "On restricted Hartree–Fock orbitals, in x2c-TZVPPall, plus MP2's change on going to x2c-QZVPPall with added diffuse functions. Hf to Hg instead have cc-pwCVTZ-PP and cc-pwCVQZ-PP, with core potentials. The valence is correlated, with any shells just under it, and the rest is frozen. It isn't extrapolated to a complete basis.", "thermal_terms": "An ideal gas at 1 bar, of rigid rotors with PBE0-D3(BJ)'s unscaled harmonic vibrations. The entropy of modes under about 100 cm⁻¹ is damped by Grimme's formula. Only one conformer counts, so entropies and free energies of floppy molecules are rough. All the methods share these terms, and the spin–orbit shift.", "charges_and_bond_orders": "Intrinsic charges and spin populations come from the DFT code's own form of intrinsic atomic orbitals, and bond orders are Wiberg–Mayer indices in similar orbitals.", "spin_orbit_coupling": "Only degenerate radicals' first-order lowering is counted, from their PBE0 orbitals, or for a free atom from the DFT code's built-in PBE atom."}, "check_against_measurements": "This reaction counts as unchecked, as the check had too few cases like it. On 36 measured main-group bond enthalpies (nearly all to H, halogens or alkyls, and none of them to Ga or In), ωB97M-V is off by a mean of 10 kJ/mol (3.1%), and passes the marks that were set beforehand.", "check_of_the_search": "Of 139 random reactions that were searched again, with 2.5 times the effort and other random starts, 0 of 263 species and 2 of 32 saddles came out over 4 kJ/mol lower. The largest fall in a barrier was 41 kJ/mol (13%). The reaction enthalpies moved by a mean of 0.1 kJ/mol (0.04%). That leaves out 1 whose repeat hadn't ended.", "products_less_reactants": {"enthalpy_at_298_K_kJ_per_mol": {"ωB97M-V": 213.4, "PBE0-D3(BJ)": 215.8, "r²SCAN-D4": 221.7, "ωB97M(2)": 210.0, "CCSD(T)": 205.9}, "agreement": "The 5 values agree on its sign. They span 16 kJ/mol, or 7% of ωB97M-V's.", "its_parts_kJ_per_mol": {"ωB97M-V electronic energy": 220.4, "spin–orbit shift": -3.7, "PBE0-D3(BJ) zero-point energy": -6.5, "heating to 298 K": 3.1}, "PBE0-D3(BJ)_entropy_at_298_K_J_per_mol_K": 136, "ωB97M-V_Gibbs_energy_at_1_bar_kJ_per_mol": {"298 K": 173, "500 K": 145, "700 K": 118}, "D3(BJ)_dispersion's_part_of_PBE0's_value_kJ_per_mol": 5.8}, "the_broken_bond_in_PBE0-D3(BJ)": {"ligand": "Cl", "distances_Å": {"S–Cl": 2.072}, "bond_order": 0.77, "relaxed_force_constant_N_per_m": 196, "ligand's_intrinsic_charge_e": -0.24, "ligand's_Bader_charge_e": -0.27, "electronic_energy_to_part_the_unrelaxed_fragments_kJ_per_mol": 225, "their_relaxation_afterwards_kJ_per_mol": {"the rest": -3, "the ligand": 0}}, "ceilings_on_the_rate": {"method": "A rough ceiling, as no path was searched: the equilibrium constant, times the rate at which the two products would rejoin if every collision of hard spheres 5 Å across did so, and at most kT/h. A barrier to rejoining, a change of spin or the need to line up makes the real rate lower, perhaps by powers of ten. It's the forward rate alone, in the high-pressure limit, so a small molecule at a reactor's pressure can be far slower, and a surface far faster. The rates aren't checked against measurements, and an error of 10 kJ/mol changes one 8-fold at 300 °C. The methods share their entropies, whose error can be tenfold too, and isn't in the spread.", "200 °C": {"log10_of_the_rate_per_s": {"ωB97M-V": -6.6, "PBE0-D3(BJ)": -6.8, "r²SCAN-D4": -7.5, "ωB97M(2)": -6.2, "CCSD(T)": -5.7}, "spread_across_methods_in_powers_of_ten": 1.7, "in_ωB97M-V": {"set_by": "the products' parting", "ΔH_kJ_per_mol": 214, "log10_of_the_prefactor_of_exp(−ΔH/RT)_per_s": 17.0}}, "300 °C": {"log10_of_the_rate_per_s": {"ωB97M-V": -2.5, "PBE0-D3(BJ)": -2.7, "r²SCAN-D4": -3.2, "ωB97M(2)": -2.2, "CCSD(T)": -1.8}, "spread_across_methods_in_powers_of_ten": 1.4, "in_ωB97M-V": {"set_by": "the products' parting", "ΔH_kJ_per_mol": 214, "log10_of_the_prefactor_of_exp(−ΔH/RT)_per_s": 17.0}}, "400 °C": {"log10_of_the_rate_per_s": {"ωB97M-V": 0.4, "PBE0-D3(BJ)": 0.2, "r²SCAN-D4": -0.3, "ωB97M(2)": 0.6, "CCSD(T)": 1.0}, "spread_across_methods_in_powers_of_ten": 1.2, "in_ωB97M-V": {"set_by": "the products' parting", "ΔH_kJ_per_mol": 214, "log10_of_the_prefactor_of_exp(−ΔH/RT)_per_s": 17.0}}}, "species": [{"species": "SOCl2", "name": "thionyl chloride", "formula": "Cl2OS", "spin": "singlet", "starts_relaxed": {"by the learned potential": 16, "by DFT, until clearly higher": 3}, "in_PBE0-D3(BJ)": {"bonds_to_the_centre": [{"ligand": "O", "count": 1, "distances_Å": {"S–O": 1.435}, "bond_order": 1.39, "relaxed_force_constant_N_per_m": 1048, "ligand's_intrinsic_charge_e": -0.76}, {"ligand": "Cl", "count": 2, "distances_Å": {"S–Cl": 2.072}, "bond_order": 0.77, "relaxed_force_constant_N_per_m": 196, "ligand's_intrinsic_charge_e": -0.24}], "angles_degrees": {"Cl–S–Cl": [98], "Cl–S–O": [108]}, "centre's_charge_e": {"intrinsic": 1.25, "Bader": 1.77}, "dipole_moment_D": 1.38, "highest_filled_level_eV": -8.88, "orbital_gap_eV": 6.27, "zero_point_energy_kJ_per_mol": 18.6, "entropy_at_298_K_J_per_mol_K": 307, "strongest_harmonic_infrared_bands_[cm⁻¹,km/mol]": [[289, 4], [353, 7], [470, 187], [511, 70], [1292, 169]], "atoms_Å": "S 0.000 0.000 0.000; O -0.845 0.770 0.867; Cl 0.050 0.951 -1.840; Cl 1.965 0.359 0.552"}}, {"species": "SOCl", "name": "chlorooxosulfur", "formula": "ClOS", "spin": "doublet", "⟨S²⟩_in_ωB97M-V": 0.755, "starts_relaxed": {"by the learned potential": 8, "by DFT, until clearly higher": 3}, "in_PBE0-D3(BJ)": {"bonds_to_the_centre": [{"ligand": "O", "count": 1, "distances_Å": {"S–O": 1.461}, "bond_order": 1.55, "relaxed_force_constant_N_per_m": 915, "ligand's_intrinsic_charge_e": -0.69}, {"ligand": "Cl", "count": 1, "distances_Å": {"S–Cl": 2.045}, "bond_order": 0.86, "relaxed_force_constant_N_per_m": 233, "ligand's_intrinsic_charge_e": -0.21}], "angles_degrees": {"Cl–S–O": [110]}, "centre's_charge_e": {"intrinsic": 0.9, "Bader": 1.41}, "centre's_intrinsic_spin_population": 0.56, "dipole_moment_D": 1.5, "highest_filled_level_eV": -7.33, "orbital_gap_eV": 3.74, "zero_point_energy_kJ_per_mol": 12.1, "entropy_at_298_K_J_per_mol_K": 278, "strongest_harmonic_infrared_bands_[cm⁻¹,km/mol]": [[310, 2], [507, 103], [1207, 94]], "atoms_Å": "S 0.000 0.000 0.000; O -0.141 -1.337 0.572; Cl 1.960 0.582 0.056"}}, {"species": "Cl", "name": "chlorine atom", "formula": "Cl", "smiles": "[Cl]", "spin": "doublet", "⟨S²⟩_in_ωB97M-V": 0.752}], "run_times": ["search over shapes, conformers and spins, with the learned potential OrbMol-v2, 2 runs (3 to 4 atoms): 13 to 21 s each on 4 vCPUs (AMD EPYC).", "PBE0-D3(BJ) relaxations and vibrations, in the DFT code, 3 runs (1 to 4 atoms): 5 to 69 s each on 4 vCPUs (AMD EPYC, Intel Xeon).", "single points in four functionals, with PBE0's charges and bond orders, in the DFT code, 3 runs (1 to 4 atoms): 7 to 33 s each on 4 vCPUs (AMD EPYC, Intel Xeon).", "CCSD(T) in a triple-zeta basis, and MP2 in a quadruple-zeta one, in the DFT code (4 atoms): 10 s on 8 vCPUs (AMD EPYC).", "CCSD(T) in a triple-zeta basis, and MP2 in a quadruple-zeta one, in the DFT code, 2 runs (1 to 3 atoms): 4 to 15 s each on 4 vCPUs (AMD EPYC).", "PBE0-D3(BJ) single points of the two unrelaxed fragments, in the DFT code (3 atoms): 5 s on 4 vCPUs (AMD EPYC)."]}